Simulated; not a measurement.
{"formula": "Sc2(SeO4)3", "space_group": "P2_1/c", "property": "effective masses", "method": {"name": "r²SCAN without spin–orbit coupling or phonons, as the bare bands' conductivity masses, averaged over each edge's carriers at 300 K", "program": "The DFT code and BoltzTraP2 26.3.1", "known_error": "We have no test on bands as narrow as its holes', whose masses depend strongly on the functional, and whose real carriers often hop as small polarons, while in our tests the electrons' masses of 12 semiconductors were 8% off HSE06's."}, "notes": ["A carrier's mass is the harmonic mean over directions.", "The distance to the next band is the least at one k-point, among the states within 0.1 eV of the edge.", "A density-of-states mass gives the effective density of states at 300 K, and can lie under the conductivity mass where a band isn't parabolic.", "The remaining notes are on the crystal's structure and ground state.", "The gap in r²SCAN is typically 20 to 30% too narrow, by our tests."], "caution": "Some of these results are doubtful; see the notes after them.", "structure": {"cell": {"a": 8.913, "b": 9.224, "c": 15.2, "beta": 124.86}, "sites": [["Sc", "4e", 0.1315, 0.0318, 0.3844], ["Sc", "4e", 0.3691, 0.0335, 0.1175], ["Se", "4e", 0.0416, 0.7472, 0.5068], ["Se", "4e", 0.2453, 0.1229, 0.849], ["Se", "4e", 0.4672, 0.6167, 0.8569], ["O", "4e", 0.0158, 0.625, 0.9246], ["O", "4e", 0.0351, 0.6875, 0.1049], ["O", "4e", 0.0584, 0.0262, 0.777], ["O", "4e", 0.1239, 0.1312, 0.0645], ["O", "4e", 0.2024, 0.2034, 0.3262], ["O", "4e", 0.2382, 0.6676, 0.5565], ["O", "4e", 0.3212, 0.0772, 0.5459], ["O", "4e", 0.3337, 0.6064, 0.8987], ["O", "4e", 0.3396, 0.0895, 0.9759], ["O", "4e", 0.388, 0.0817, 0.8182], ["O", "4e", 0.3953, 0.0002, 0.2601], ["O", "4e", 0.4635, 0.7194, 0.3149]], "relaxed_in": "r²SCAN", "starting_structure": "a measured one from the Crystallography Open Database"}, "values": {"electron_mass_mₑ": 1.7, "electron_masses_by_direction_mₑ": {"at 2° from the normal to the ab plane": 1.4, "at 2° from a": 1.9, "along b": 2.0}, "electron_density_of_states_mass_mₑ": 1.5, "effective_density_of_conduction_states_at_300_K_per_cm3": 4.8e+19, "conduction_bottom_at": "Γ", "distance_to_the_next_conduction_band_eV": 0.09, "hole_mass_mₑ": 12, "hole_masses_by_direction_mₑ": {"along b": 8.4, "at 20° from the normal to the bc plane": 9.7, "along [10−1]": 45}, "hole_density_of_states_mass_mₑ": 8.4, "effective_density_of_valence_states_at_300_K_per_cm3": 6.1e+20, "valence_top_at": "Γ", "distance_to_the_next_valence_band_eV": 0.0}, "ground_state": {"method": "r²SCAN", "program": "dft", "energy_above_hull_meV_per_atom": 0, "magnetic_order": "none"}, "notes_on_the_results": {"notes": ["A check of the slopes at some points suggests that the interpolation makes the holes about 8% too heavy."]}, "run_times": {"this_property": ["r²SCAN single point with band energies, 5 runs (68 atoms, 12 k-points): from 26 s (bands at 22 k-points) to 4.5 min (bands at 320 k-points) on 16 vCPUs (AMD EPYC), summing to 13 min.", "BoltzTraP2, band interpolation and Boltzmann transport (68 atoms, 30 bands, 259 irreducible k-points): 12 s on 4 vCPUs (Intel Xeon).", "Together these used 3.5 vCPU-hours."]}}